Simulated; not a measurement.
{"formula": "LaNiSi", "space_group": "I4_1md", "property": "surface energy and work function", "of": {"face": "(1 0 1)", "terminations": ["La, with Ni at 0.64 Å beneath it as cut", "La, with Si at 0.68 Å beneath it as cut"]}, "method": {"name": "r²SCAN on a slab", "program": "dft", "known_error": "In our r²SCAN tests, work functions were 0.2 eV too low on average and up to 0.7 (37 faces of 16 crystals), and five elements' mean surface energies within 21% of measurement; compounds' are untested."}, "notes": ["The slab has no spin, so any moment that Ni would take up at the face is left out.", "The surface stress is rough: in our test on one face of a metal, it went from 0.8 to 1.9 N/m with the mesh and the thickness.", "The cut breaks 16.4 La–Ni (3.06 to 3.22 Å), 16.4 La–Si (3.16 to 3.17 Å) and 3.3 Ni–Si (2.38 Å) bonds per nm², for the two new faces together.", "The slab's two sides differ, so its energy and stress are their means, and any pair of numbers is in the order of the terminations.", "The slab is bare and stoichiometric. A learned potential (PET-OMat) chose its cut and starting positions, from which r²SCAN relaxed it, with its middle held. A reconstruction may have been missed, and no other thickness was tried.", "The remaining notes are on the crystal's structure and ground state.", "A real form can lie above another if it is made at high pressure or temperature. DFT can also misrank two forms, as r²SCAN puts rutile above anatase, and hcp Co above bcc."], "caution": "The crystal's structure or ground state is in some doubt; see the notes after the results.", "values": {"mean_surface_energy_J_per_m2": 1.33, "work_function_eV": [2.48, 2.59], "mean_tensile_surface_stress_averaged_over_directions_N_per_m": 1.2, "outer_atoms_move_out_from_slab_middle_A": [{"La": -0.23}, {"La": -0.19}]}, "structure": {"cell": {"a": 4.193, "c": 13.943}, "sites": [["La", "4a", 0, 0, 0], ["Ni", "4a", 0, 0, 0.4097], ["Si", "4a", 0, 0, 0.5793]], "relaxed_in": "r²SCAN", "starting_structure": "a calculated one from the Materials Project", "slab": {"atoms": 24, "thickness_A": 16.1, "surface_cell": {"a": 4.19, "b": 7.58, "gamma": 106.1}}}, "ground_state": {"method": "r²SCAN", "program": "dft", "energy_above_hull_meV_per_atom": 26, "magnetic_order": "none"}, "notes_on_the_results": {"notes": ["The remaining notes are on the crystal's structure and ground state.", "The crystal lies 26 meV per atom above another structure of this formula, one from Alexandria in space group P2_13."]}, "run_times": {"this_property": ["The learned potential PET-OMat, first guess at the structure, which DFT may not use (6 atoms): 8 s on 4 vCPUs (AMD EPYC).", "The learned potential PET-OMat, screening and relaxations of candidate slabs, 3 runs (at most 112 atoms): from 19 s (1 face) to 4.5 min (12 faces) on 16 vCPUs, summing to 5.6 min.", "r²SCAN relaxation in a fixed cell, 3 runs (cell with vacuum): from 16 s (12 atoms, 81 k-points, 4 steps) to 70 s (24 atoms, 45 k-points, 5 steps) on 16 vCPUs (AMD EPYC), summing to 2.4 min.", "r²SCAN single point, 3 runs (cell with vacuum): from 15 s (12 atoms, 169 k-points) to 79 s (24 atoms, 104 k-points) on 16 vCPUs (AMD EPYC), summing to 2.6 min.", "r²SCAN single point, 3 runs (6 atoms): from 77 s (1,690 k-points) to 2.6 min (1,920 k-points) on 4 vCPUs (AMD EPYC), summing to 6.3 min.", "Together these used 3.2 vCPU-hours.", "These runs were for 3 cuts of its faces together."]}}